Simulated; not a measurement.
{"series": "Ions by the loss of Me from MMe3(NiPr2), in the gas", "what_changes": "the central atom, M", "about": "These values are gathered from the members' own records, and the series may have further members that aren't given here. A pair of members is compared in the methods that have both. The methods disagree on it if two put it in opposite orders, each by more than any stated margin, and it's otherwise too close to tell if one is within that margin. Signs are counted likewise. A percentage is null where the mean size is within the margin. Agreement between methods doesn't show that they're right.", "quantities": [{"quantity": "the threshold at 0 K of dissociative attachment, with the electron on what is lost, in eV", "methods_and_checks": ["A threshold is the least energy that an electron has to bring for the parts at rest, with no barrier or resonance calculated, and a negative one means that the step gives out energy. Single points in PySCF, in a triple-zeta basis with diffuse functions (quadruple zeta for CCSD(T)), on ωB97X-D3(BJ) structures, with a shared spin–orbit shift and, unless the value is vertical, zero-point energy. A member may never have been made. Each ion has the lowest form that any start reached. Other isomers weren't searched for, and may lie lower. Thresholds of attachment aren't checked against measurements."], "members": [{"member": "e⁻ + SiMe3(NiPr2) → SiMe2(NiPr2) + CH3⁻", "ωB97M-V": 3.89, "PBE0-D3(BJ)": 3.77, "r²SCAN-D4": 3.64, "B2GP-PLYP-D3(BJ)": 3.81}, {"member": "e⁻ + GeMe3(NiPr2) → GeMe2(NiPr2) + CH3⁻", "ωB97M-V": 3.23, "PBE0-D3(BJ)": 3.23, "r²SCAN-D4": 3.07, "B2GP-PLYP-D3(BJ)": 3.26}, {"member": "e⁻ + SnMe3(NiPr2) → SnMe2(NiPr2) + CH3⁻", "ωB97M-V": 2.8, "PBE0-D3(BJ)": 2.78, "r²SCAN-D4": 2.59, "B2GP-PLYP-D3(BJ)": 2.8}], "agreement": {"margin": 0.05, "all methods": {"on_each_member's_sign": {"agree": 3, "disagree": 0}, "on_each_pair's_order": {"agree": 3, "disagree": 0}}, "PBE0-D3(BJ) against ωB97M-V": {"on_each_member's_sign": {"agree": 3, "disagree": 0}, "on_each_pair's_order": {"agree": 3, "disagree": 0}, "mean_difference": -0.0467, "mean_absolute_difference_as_percent_of_the_mean_size": 1.4, "mean_absolute_difference_in_changes_between_members_as_percent_of_their_mean_size": 11.0}, "r²SCAN-D4 against ωB97M-V": {"on_each_member's_sign": {"agree": 3, "disagree": 0}, "on_each_pair's_order": {"agree": 3, "disagree": 0}, "mean_difference": -0.207, "mean_absolute_difference_as_percent_of_the_mean_size": 6.2, "mean_absolute_difference_in_changes_between_members_as_percent_of_their_mean_size": 8.3}, "B2GP-PLYP-D3(BJ) against ωB97M-V": {"on_each_member's_sign": {"agree": 3, "disagree": 0}, "on_each_pair's_order": {"agree": 3, "disagree": 0}, "mean_difference": -0.0167, "mean_absolute_difference_as_percent_of_the_mean_size": 1.1, "mean_absolute_difference_in_changes_between_members_as_percent_of_their_mean_size": 10.1}}}, {"quantity": "the threshold at 0 K of dissociative ionisation, in eV", "methods_and_checks": ["A threshold is the least energy that an electron has to bring for the parts at rest, with no barrier or resonance calculated, and a negative one means that the step gives out energy. Single points in PySCF, in a triple-zeta basis with diffuse functions (quadruple zeta for CCSD(T)), on ωB97X-D3(BJ) structures, with a shared spin–orbit shift and, unless the value is vertical, zero-point energy. A member may never have been made. Each ion has the lowest form that any start reached. Other isomers weren't searched for, and may lie lower. The check that follows covers only the members that are marked as within it. On 16 measured thresholds of dissociative ionisation (of halomethanes, three hydrides and three carbonyls), ωB97M-V is off by a mean of 0.25 eV (2.1%), which passes the limit of 3% that was set beforehand, as do its trends."], "members": [{"member": "e⁻ + SiMe3(NiPr2) → SiMe2(NiPr2)⁺ + CH3 + 2 e⁻", "ωB97M-V": 9.03, "PBE0-D3(BJ)": 8.94, "r²SCAN-D4": 8.8, "B2GP-PLYP-D3(BJ)": 8.89}, {"member": "e⁻ + GeMe3(NiPr2) → GeMe2(NiPr2)⁺ + CH3 + 2 e⁻", "ωB97M-V": 8.76, "PBE0-D3(BJ)": 8.63, "r²SCAN-D4": 8.49, "B2GP-PLYP-D3(BJ)": 8.61}, {"member": "e⁻ + SnMe3(NiPr2) → SnMe2(NiPr2)⁺ + CH3 + 2 e⁻", "ωB97M-V": 8.67, "PBE0-D3(BJ)": 8.5, "r²SCAN-D4": 8.35, "B2GP-PLYP-D3(BJ)": 8.48}], "agreement": {"margin": 0.05, "all methods": {"on_each_member's_sign": {"agree": 3, "disagree": 0}, "on_each_pair's_order": {"agree": 3, "disagree": 0}}, "PBE0-D3(BJ) against ωB97M-V": {"on_each_member's_sign": {"agree": 3, "disagree": 0}, "on_each_pair's_order": {"agree": 3, "disagree": 0}, "mean_difference": -0.13, "mean_absolute_difference_as_percent_of_the_mean_size": 1.5, "mean_absolute_difference_in_changes_between_members_as_percent_of_their_mean_size": 22.2}, "r²SCAN-D4 against ωB97M-V": {"on_each_member's_sign": {"agree": 3, "disagree": 0}, "on_each_pair's_order": {"agree": 3, "disagree": 0}, "mean_difference": -0.273, "mean_absolute_difference_as_percent_of_the_mean_size": 3.1, "mean_absolute_difference_in_changes_between_members_as_percent_of_their_mean_size": 25.0}, "B2GP-PLYP-D3(BJ) against ωB97M-V": {"on_each_member's_sign": {"agree": 3, "disagree": 0}, "on_each_pair's_order": {"agree": 3, "disagree": 0}, "mean_difference": -0.16, "mean_absolute_difference_as_percent_of_the_mean_size": 1.8, "mean_absolute_difference_in_changes_between_members_as_percent_of_their_mean_size": 13.9}}}, {"quantity": "the threshold at 0 K of dissociative attachment, with the electron on what remains, in eV", "methods_and_checks": ["A threshold is the least energy that an electron has to bring for the parts at rest, with no barrier or resonance calculated, and a negative one means that the step gives out energy. Single points in PySCF, in a triple-zeta basis with diffuse functions (quadruple zeta for CCSD(T)), on ωB97X-D3(BJ) structures, with a shared spin–orbit shift and, unless the value is vertical, zero-point energy. A member may never have been made. Each ion has the lowest form that any start reached. Other isomers weren't searched for, and may lie lower. Thresholds of attachment aren't checked against measurements."], "members": [{"member": "e⁻ + SiMe3(NiPr2) → SiMe2(NiPr2)⁻ + CH3", "ωB97M-V": 2.93, "PBE0-D3(BJ)": 2.88, "r²SCAN-D4": 2.73, "B2GP-PLYP-D3(BJ)": 2.9}, {"member": "e⁻ + GeMe3(NiPr2) → GeMe2(NiPr2)⁻ + CH3", "ωB97M-V": 1.88, "PBE0-D3(BJ)": 1.9, "r²SCAN-D4": 1.67, "B2GP-PLYP-D3(BJ)": 1.9}, {"member": "e⁻ + SnMe3(NiPr2) → SnMe2(NiPr2)⁻ + CH3", "ωB97M-V": 1.09, "PBE0-D3(BJ)": 1.07, "r²SCAN-D4": 0.82, "B2GP-PLYP-D3(BJ)": 1.02}], "agreement": {"margin": 0.05, "all methods": {"on_each_member's_sign": {"agree": 3, "disagree": 0}, "on_each_pair's_order": {"agree": 3, "disagree": 0}}, "PBE0-D3(BJ) against ωB97M-V": {"on_each_member's_sign": {"agree": 3, "disagree": 0}, "on_each_pair's_order": {"agree": 3, "disagree": 0}, "mean_difference": -0.0167, "mean_absolute_difference_as_percent_of_the_mean_size": 1.5, "mean_absolute_difference_in_changes_between_members_as_percent_of_their_mean_size": 3.8}, "r²SCAN-D4 against ωB97M-V": {"on_each_member's_sign": {"agree": 3, "disagree": 0}, "on_each_pair's_order": {"agree": 3, "disagree": 0}, "mean_difference": -0.227, "mean_absolute_difference_as_percent_of_the_mean_size": 11.5, "mean_absolute_difference_in_changes_between_members_as_percent_of_their_mean_size": 3.8}, "B2GP-PLYP-D3(BJ) against ωB97M-V": {"on_each_member's_sign": {"agree": 3, "disagree": 0}, "on_each_pair's_order": {"agree": 3, "disagree": 0}, "mean_difference": -0.0267, "mean_absolute_difference_as_percent_of_the_mean_size": 2.0, "mean_absolute_difference_in_changes_between_members_as_percent_of_their_mean_size": 4.9}}}]}